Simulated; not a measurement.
{"formula": "C23H13Cl2NO", "space_group": "P-1", "property": "spin–orbit splittings at the band edges", "method": {"name": "r²SCAN with spin–orbit coupling", "program": "dft", "known_error": "In our tests on 11 semiconductors with no atom heavier than tellurium, r²SCAN's split-off energies were typically 5% under the measured ones (in Carrier and Wei, arXiv:cond-mat/0403409), while its gaps are usually too narrow, and its spin splittings have had only one test against measurement (Sakano et al., arXiv:1205.3005)."}, "notes": ["The bands, and so the gap, were made self-consistent with spin–orbit coupling, with no atom moved.", "The crystal has an inversion, which with time reversal keeps every level twofold, so no band's spins are split.", "Coordinates of k are in the reciprocal axes of the conventional cell."], "caution": "The crystal's structure or ground state is in some doubt; see the notes after the results.", "values": {"r²SCAN_gap_without_the_coupling_eV": 1.76, "r²SCAN_gap_with_the_coupling_eV": 1.76, "valence_top_at": "near k = (0.29, 0.46, 0.04)", "conduction_bottom_at": "near k = (0.25, −0.33, 0.42)", "valence_spin_splitting_meV": 0, "valence_spin_splitting_coefficient_α_eV_Å": 0, "conduction_spin_splitting_meV": 0, "conduction_spin_splitting_coefficient_α_eV_Å": 0}, "structure": {"cell": {"a": 7.816, "b": 8.247, "c": 12.999, "alpha": 92.63, "beta": 103.37, "gamma": 89.88}, "sites": [["C", "2i", 0.0201, 0.0149, 0.2103], ["C", "2i", 0.0807, 0.2187, 0.055], ["C", "2i", 0.0904, 0.8272, 0.9445], ["C", "2i", 0.119, 0.9291, 0.8682], ["C", "2i", 0.1407, 0.4518, 0.3914], ["C", "2i", 0.1691, 0.524, 0.3048], ["C", "2i", 0.1935, 0.0631, 0.2079], ["C", "2i", 0.222, 0.1648, 0.1298], ["C", "2i", 0.2443, 0.2788, 0.5438], ["C", "2i", 0.2527, 0.7321, 0.6412], ["C", "2i", 0.2704, 0.3523, 0.4534], ["C", "2i", 0.2768, 0.7966, 0.5509], ["C", "2i", 0.3303, 0.5013, 0.2726], ["C", "2i", 0.3423, 0.0037, 0.2837], ["C", "2i", 0.3535, 0.5534, 0.7913], ["C", "2i", 0.3631, 0.5743, 0.1839], ["C", "2i", 0.3758, 0.1907, 0.6059], ["C", "2i", 0.3795, 0.6273, 0.701], ["C", "2i", 0.4332, 0.3287, 0.4238], ["C", "2i", 0.4329, 0.7664, 0.5144], ["C", "2i", 0.4616, 0.4012, 0.3323], ["C", "2i", 0.4616, 0.8316, 0.4209], ["C", "2i", 0.4806, 0.4523, 0.8474], ["H", "2i", 0.0178, 0.4694, 0.4153], ["H", "2i", 0.0699, 0.6011, 0.2591], ["H", "2i", 0.1121, 0.8929, 0.3286], ["H", "2i", 0.1204, 0.2952, 0.567], ["H", "2i", 0.1351, 0.7601, 0.669], ["H", "2i", 0.2014, 0.7869, 1.0037], ["H", "2i", 0.1785, 0.8763, 0.5074], ["H", "2i", 0.232, 0.5761, 0.8163], ["H", "2i", 0.262, 0.6508, 0.1397], ["H", "2i", 0.3549, 0.2002, 0.1285], ["H", "2i", 0.3533, 0.1436, 0.6781], ["H", "2i", 0.4725, 0.043, 0.277], ["H", "2i", 0.4576, 0.3945, 0.9163], ["O", "2i", 0.0101, 0.0807, 0.7162], ["N", "2i", 0.3208, 0.9068, 0.3552], ["Cl", "2i", 0.116, 0.3402, 0.9564], ["Cl", "2i", 0.3309, 0.9925, 0.8722]], "relaxed_in": "r²SCAN+rVV10", "starting_structure": "a measured one from the Crystallography Open Database"}, "ground_state": {"method": "r²SCAN+rVV10", "program": "dft", "energy_above_hull_meV_per_atom": 227, "magnetic_order": "none"}, "notes_on_the_results": {"notes": ["Without the coupling, neither edge is a threefold level that lies clear of the other bands, so no split-off energy is given.", "The remaining notes are on the crystal's structure and ground state.", "In our tests on crystals of molecules, so narrow a gap in r²SCAN+rVV10 was typically 25 to 40% narrower than HSE06's, which may itself be too narrow."]}, "run_times": {"this_property": ["r²SCAN single point, 2 runs (80 atoms): 12 s (12 k-points) and 32 s (60 k-points) on 16 vCPUs (Intel Xeon).", "r²SCAN single point with band energies, 2 runs (80 atoms, 12 k-points): 39 s (bands at 47 k-points) and 57 s (bands at 84 k-points) on 16 vCPUs (Intel Xeon).", "r²SCAN+SOC single point with band energies (80 atoms, 12 k-points, with a search for the band edges over many further k-points): 61 s on 16 vCPUs (Intel Xeon).", "Together these used 54 vCPU-minutes."]}}